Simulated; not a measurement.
{"formula": "Co4Ni15Zn", "space_group": "P4/mmm", "property": "magnetic ground state among collinear orders", "method": {"name": "r²SCAN", "program": "dft", "known_error": "On metals of V to Ni other than oxides and halides in our tests, it told rightly whether a magnet has a net moment or is an antiferromagnet in 82 of 96, made strong magnets' net moments 14% too large on average, and gave moments to 13 of 22 that have no magnetic order. Its competing phases and elements may have used any of our builds. Put on one zero, their energies agreed within 0.13 meV per atom in nine of ten, but about one magnetic run in fifty ended in another state."}, "notes": ["The moments are spins alone, and a site's is that within a sphere whose radius is about 0.4 of its atom's shortest bond.", "A label such as Co1 counts that element's sites, in the structure's order.", "Moments that are too large can reverse the polarisation's sign, as they do in iron.", "r²SCAN puts the magnetic metals Cr, Fe and Co too low in energy beside many of their compounds, so one that has been made can seem unstable, most of all where that element is among its competing phases.", "In our tests r²SCAN made most magnetic metals' net moments too large, a few by over half. A weak moment can be several times too large, and even a large one may not be real."], "caution": "Some of these results are doubtful; see the notes after them.", "structure": {"cell": {"a": 3.49, "c": 17.563}, "sites": [["Co", "2g", 0, 0, 0.2002], ["Co", "2g", 0, 0, 0.401], ["Ni", "1c", 0.5, 0.5, 0], ["Ni", "2e", 0, 0.5, 0.5], ["Ni", "2h", 0.5, 0.5, 0.2016], ["Ni", "2h", 0.5, 0.5, 0.4], ["Ni", "4i", 0, 0.5, 0.1027], ["Ni", "4i", 0, 0.5, 0.3011], ["Zn", "1a", 0, 0, 0]], "relaxed_in": "r²SCAN", "starting_structure": "a calculated one from the Alexandria database"}, "values": {"magnetic_order": "ferromagnetic", "kind_of_order_is_decided_in_this_method": true, "net_moment_μB_per_formula_unit": 18.04, "magnetisation_T": 0.98, "site_moments_μB": {"Co1": 2.03, "Co2": 2.08, "Ni1": 0.56, "Ni2": 0.78, "Ni3": 0.81, "Ni4": 0.8, "Ni5": 0.68, "Ni6": 0.8, "Zn": -0.04}, "spin_polarisation_at_fermi_level_percent": -67, "list_of_orders": [{"order": "parallel spins", "energy_meV_per_magnetic_atom": 0}, {"order": "spins opposed in none of the Ni4–Ni6 pairs at 2.46 Å, none of the Co2–Ni2 pairs at 2.46 Å, none of the Ni3–Ni6 pairs at 2.47 Å, none of the Ni3–Ni4 pairs at 3.48 Å and all of the Co1–Co1 pairs at 7.03 Å", "energy_meV_per_magnetic_atom": 9.8}, {"order": "spins opposed in none of the Ni4–Ni6 pairs at 2.46 Å, half of the Co2–Ni2 pairs at 2.46 Å, none of the Ni3–Ni6 pairs at 2.47 Å, none of the Ni3–Ni4 pairs at 3.48 Å and all of the Co1–Co1 pairs at 7.03 Å", "energy_meV_per_magnetic_atom": 28}, {"order": "spins opposed in all of the Ni4–Ni6 pairs at 2.46 Å, none of the Co2–Ni2 pairs at 2.46 Å, none of the Ni3–Ni6 pairs at 2.47 Å, all of the Ni3–Ni4 pairs at 3.48 Å and none of the Co1–Co1 pairs at 7.03 Å (0.4 to 0.9 μB on Ni)", "energy_meV_per_magnetic_atom": 36}]}, "ground_state": {"method": "r²SCAN", "program": "dft", "energy_above_hull_meV_per_atom": 19}, "notes_on_the_results": {"notes": ["By their coarse meshes of k-points, the list's energies can be several meV off.", "The polarisation is averaged over about 0.1 eV, and is negative since it favours the minority spin.", "This is the lowest state found from 53 collinear starts. The list's distances and energies, per Co or Ni atom, are from rougher runs with fewer k-points, on the structure relaxed from parallel spins. With the two compared states relaxed and with the full k-points, the best other state lies 8.6 meV per Co or Ni atom higher. The list leaves out further states, from +38 up."]}}